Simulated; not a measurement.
{"subject": "A step of wet etching: the Ga–P bond of Ga(OH)₂(H₂O)–PH₂, attacked in water by water, with 2 further water molecules", "context": "The cluster is a free molecule that stands for one site of GaP, with no lattice to hold it. A metal starts with at most four neighbours here, fewer than it has in many solids, and so may react far more easily than its film. Its levels include its uptake of water, which is taken to be fast, so they aren't like for like with a nonmetal's. It can take up only the case's own few waters, which it shares with any second metal, so it may still have too few. The etchant is met in rinses and every aqueous bath. Clusters and etchants are crossed systematically, so this needn't be a workable etch, and one step's rate isn't a film's etch rate.", "cluster_smiles": "[OH][Ga:1]([OH])(<-[OH2])[PH2:2]", "etchant_smiles": "[OH2:3]", "numbered_atoms": "1 is the centre, 2 leaves it, and 3 or an atom like it attacks. Protons on N, O, S and halogens are free to move, so the names are of the starting forms.", "total_charge": 0, "method": {"search": "A learned potential (OrbMol-v2), with a correction for the solvent that we fitted to DFT, searched at random for the complexes, intermediates and saddles, with protons passing directly or by way of the other molecules. It kept only paths on which the named etchant breaks the named bond, though a water may bind the centre too, and which leave the cluster's other bonds whole. So an attack by another of the molecules, on another bond or on a capping group may be faster. Most of that search ran on a quicker network that we taught to copy the potential, which then refined the lowest. A second search tried more of the waters on each metal, and other ways of sharing them and their protons, at the minima and saddles of the likelier paths, and a third did so again at those that then seemed to decide the barrier. DFT converged those that seemed clearly lower, and ωB97M-V chose among them. B3LYP-D4 binds each of a metal's ligands about 10 kJ/mol more weakly than ωB97M-V. That, and its liking for H₃O⁺, were then allowed for in choosing those forms, the paths and the side wells. All structures are closed shells, so no path by way of radicals, or of the solid's own electrons and holes, was searched.", "structures_and_vibrations": "B3LYP-D4 in PySCF, in a C-PCM continuum of water with SMD's radii (but at least 2 Å for metals), then converged the lowest candidates, followed each saddle downhill to both its ends by relaxations in short steps, and gave the vibrations, by differences of its forces. Its basis is def2-SVP on H to F, and def2-TZVP on heavier atoms without the main groups' f functions, with diffuse functions on N, chalcogens and halogens. Every structure, vibration and energy here is from DFT or beyond. ", "energies": "Final energies are single points by PySCF, in the def2-TZVPD basis with density fitting, in SMD's continuum of water at 25 °C, with SMD18's radii for Br and I and at least 2 Å for each metal. Elements past Kr have def2's scalar-relativistic core potentials, and there is no other relativity, no spin–orbit coupling and no counterpoise correction. The second continuum is C-PCM, with 1.2 times the van der Waals radii (1.32 Å for H, and at least 2.4 Å for metals) and no surface tensions. The values in a vacuum are on the same structures. There most ions with two or more negative charges don't bind their last electrons, which only the basis holds in. CCSD(T) is a composite estimate of its basis limit in a vacuum, with ωB97M-V's solvation energy added: Hartree–Fock in quadruple zeta, MP2's correlation extrapolated from triple and quadruple zeta (both by PySCF), and Psi4's DLPNO-CCSD(T) less its local MP2 in triple zeta, with its normal cut-offs, but for a tight one on pairs and looser ones on triples. The bases are jun-cc-pV(n+d)Z for H, B to F and Al to Cl, cc-pwCVnZ for the d block, and aug-cc-pwCVnZ less its highest diffuse shell for the heavier p block, with core potentials from Cu on. The d block's outer cores and the heavier p block's d shells are correlated, and other cores are frozen. On 14 small reactions of ours, the local approximation was 0.014 eV (0.6% of their mean size) from canonical CCSD(T) on average, and at most 0.04 eV (3%), and bound every complex a little too weakly.", "charges_and_bond_orders": "Charges, Wiberg's bond orders (both in intrinsic atomic orbitals) and frontier levels are ωB97M-V's in SMD. Atoms are numbered by their lines in that point's own structure, and angles are in degrees.", "free_energies": "A free energy adds to each method's energy the zero-point and thermal terms of a rigid rotor and harmonic oscillator, with Grimme's free-rotor entropy for soft modes, at 1 mol/L. Each state is the lowest arrangement that was found for it, with no symmetry number or entropy of conformers, so values are for one bond. Changes of conformer and of hydrogen bonds, the moves of protons away from an intermediate's centre or within the reactants' and products' complexes, and a metal's uptake of water are all taken to be fast.", "barriers_and_rates": "The barrier is the largest rise in free energy along the path, from the separate reactants, their complex, or any intermediate that is reached before that rise's top. B3LYP-D4, with estimated thermal terms, judges which minima off the path are so reached. But where such a minimum seemed deep enough to raise the barrier, and its way in lay within about 30 kJ/mol of that top, ωB97M-V at 25 °C settles it for all methods. Every method's barrier is along the path that is lowest by ωB97M-V, which needn't be its own lowest. Rates are Eyring's, with no tunnelling or recrossing. The continuum is that of pure water at 25 °C at every temperature, which is a rough stand-in for a hot or concentrated bath, and its own entropy is counted in the energy. Bringing molecules together costs a gas's entropy here, so a barrier from the separate reactants probably grows too fast with temperature, by roughly 15 kJ/mol in 100 K, and these rates give no reliable activation energy."}, "known_errors": "These calculations missed their check against measurements, in every method. On 31 measured rates of molecules in water, ωB97M-V's barriers are 13 kJ/mol (17%) off on average, which is over a hundredfold in rate. It orders 49 of 53 clearly different pairs of molecules' rates rightly, but its differences are about as far off as the measured ones are large. Against 19 etch rates of Si, Ge and their compounds, each taken as one site's barrier, it's 27 kJ/mol (30%) off, and orders only 16 of 21 clear pairs rightly, so it doesn't predict selectivities. Its 22 activation energies are 30 kJ/mol (51%) too low on average. No molecule tested an oxidation, fluoride's attack on Si, or any bond of Si or Ge but Si–O, and nothing tested HfO₂, ZrO₂, a low-k film or any III–V compound but AlN. For metals, ωB97M-V's barriers are 15 kJ/mol (29%) too low on average for eight exchanges on dissolved Al and Ga. Against nine etch rates of metals' oxides they are 44 (54%) too low, and order only 8 of 14 clear pairs rightly. In our own tests, three new searches in place of the one, with an earlier and less thorough way of following them up, moved 102 barriers by 4 kJ/mol (6%) on average, 13 of them by over 10, and by at most 26. Converging and vibrating the structures again in a triple-zeta basis on every atom moved 21 smaller cases' barriers by 1.2 kJ/mol (1.4%) on average, and by at most 4. The forces leave out the grid's response. Adding it, on a finer grid, moved 34 structures' free energies by 0.3 kJ/mol on average (0.4% of a typical barrier), and by at most 3.", "separate_reactants": {"about": "The zero of every level is the cluster alone at 1 mol/L, and the etchant together with its waters at 18.4 mol/L, which is pure water's 55.3 shared among such clusters, each in the continuum. Its metal has taken up no more water there, so the other levels include any that it then binds.", "cluster": {"centre": "Ga2", "centre's_charge": 1.12, "centre's_neighbours": [{"atoms": "Ga2–P5", "group": "PH₂, which leaves", "length_ang": 2.334, "bond_order": 0.93, "charge": -0.23}, {"atoms": "Ga2–O1", "group": "OH", "length_ang": 1.851, "bond_order": 0.69, "charge": -0.94, "hydrogen_bonds_accepted": 0, "angle_from_the_leaving_atom": 122}, {"atoms": "Ga2–O3", "group": "OH", "length_ang": 1.849, "bond_order": 0.69, "charge": -0.94, "hydrogen_bonds_accepted": 0, "angle_from_the_leaving_atom": 123}, {"atoms": "Ga2–O4", "group": "OH₂", "length_ang": 2.085, "bond_order": 0.33, "charge": -0.68, "hydrogen_bonds_accepted": 0, "angle_from_the_leaving_atom": 106}], "highest_filled_eV": -9.185, "lowest_empty_eV": 0.52}, "etchant_with_its_waters": {"molecules": "3 H₂O", "highest_filled_eV": -11.383}}, "mechanism": "hydrolysis, in which the metal's uptake of water isn't counted as a step of its own", "lowest_path_found": [{"point": "the reactants' complex", "molecules": "GaH₆PO₃ + 3 H₂O", "free_energy_at_25_C_kJ_per_mol": {"ωB97M-V": -1.0, "PBE0-D3(BJ)": -11.5, "r²SCAN-D4": -14.3, "LC-ωPBE-D3(BJ)": -1.1, "CCSD(T)": 4.9, "ωB97M-V in C-PCM": -13.5}, "energy_without_thermal_terms_by_ωB97M-V_kJ_per_mol": -61.5, "centre": "Ga2", "centre's_charge": 1.11, "centre's_neighbours": [{"atoms": "Ga2–P5", "group": "PH₂, which leaves", "length_ang": 2.335, "bond_order": 0.95, "charge": -0.22}, {"atoms": "Ga2–O1", "group": "OH", "length_ang": 1.864, "bond_order": 0.65, "charge": -0.89, "hydrogen_bonds_accepted": 1, "angle_from_the_leaving_atom": 120}, {"atoms": "Ga2–O3", "group": "OH₂", "length_ang": 2.01, "bond_order": 0.4, "charge": -0.71, "hydrogen_bonds_accepted": 0, "angle_from_the_leaving_atom": 110}, {"atoms": "Ga2–O7", "group": "OH", "length_ang": 1.867, "bond_order": 0.64, "charge": -0.89, "hydrogen_bonds_accepted": 1, "angle_from_the_leaving_atom": 119}]}, {"point": "saddle 1", "what": "Between the two ends of its descents, H12 moves from O4 to P5.", "unstable_mode_per_cm": "1180i", "that_mode_mostly_changes": ["O4–H12", "P5–H12"], "free_energy_at_25_C_kJ_per_mol": {"ωB97M-V": 69.5, "PBE0-D3(BJ)": 46.4, "r²SCAN-D4": 39.3, "LC-ωPBE-D3(BJ)": 55.0, "CCSD(T)": 76.2, "ωB97M-V in C-PCM": 59.5}, "energy_without_thermal_terms_by_ωB97M-V_kJ_per_mol": 20.9, "centre": "Ga2", "centre's_charge": 1.18, "centre's_neighbours": [{"atoms": "Ga2–P5", "group": "PH₃, which leaves", "length_ang": 2.375, "bond_order": 0.74, "charge": -0.01}, {"atoms": "Ga2–O1", "group": "OH", "length_ang": 1.875, "bond_order": 0.61, "charge": -0.9, "hydrogen_bonds_accepted": 1, "angle_from_the_leaving_atom": 107}, {"atoms": "Ga2–O3", "group": "OH", "length_ang": 1.856, "bond_order": 0.69, "charge": -0.94, "hydrogen_bonds_accepted": 0, "angle_from_the_leaving_atom": 118}, {"atoms": "Ga2–O6", "group": "OH", "length_ang": 1.878, "bond_order": 0.61, "charge": -0.9, "hydrogen_bonds_accepted": 1, "angle_from_the_leaving_atom": 106}], "other_changing_bonds": [{"atoms": "O4–H12", "length_ang": 1.301, "bond_order": 0.34}, {"atoms": "P5–H12", "length_ang": 1.653, "bond_order": 0.59}]}, {"point": "intermediate 1", "what": "an intermediate with the bond whole, and no new group other than water on the metal", "molecules": "GaH₈PO₄ + 2 H₂O", "free_energy_at_25_C_kJ_per_mol": {"ωB97M-V": 10.9, "PBE0-D3(BJ)": 13.8, "r²SCAN-D4": 1.4, "LC-ωPBE-D3(BJ)": 11.1, "CCSD(T)": 20.8, "ωB97M-V in C-PCM": -2.9}, "energy_without_thermal_terms_by_ωB97M-V_kJ_per_mol": -39.7, "centre": "Ga2", "centre's_charge": 1.24, "centre's_neighbours": [{"atoms": "Ga2–P5", "group": "PH₃, which leaves", "length_ang": 2.837, "bond_order": 0.35, "charge": 0.19}, {"atoms": "Ga2–O1", "group": "OH", "length_ang": 1.866, "bond_order": 0.63, "charge": -0.9, "hydrogen_bonds_accepted": 1, "angle_from_the_leaving_atom": 88}, {"atoms": "Ga2–O3", "group": "OH", "length_ang": 1.85, "bond_order": 0.68, "charge": -0.94, "hydrogen_bonds_accepted": 0, "angle_from_the_leaving_atom": 83}, {"atoms": "Ga2–O4", "group": "OH", "length_ang": 1.866, "bond_order": 0.63, "charge": -0.9, "hydrogen_bonds_accepted": 1, "angle_from_the_leaving_atom": 89}, {"atoms": "Ga2–O6", "group": "OH₂", "length_ang": 2.065, "bond_order": 0.36, "charge": -0.71, "hydrogen_bonds_accepted": 0, "angle_from_the_leaving_atom": 178}]}, {"point": "saddle 2", "what": "Between the two ends of its descents, Ga2–P5 breaks.", "unstable_mode_per_cm": "30i", "that_mode_mostly_changes": ["Ga2–P5"], "free_energy_at_25_C_kJ_per_mol": {"ωB97M-V": 10.1, "PBE0-D3(BJ)": 14.6, "r²SCAN-D4": 2.6, "LC-ωPBE-D3(BJ)": 12.0, "CCSD(T)": 19.3, "ωB97M-V in C-PCM": -3.3}, "energy_without_thermal_terms_by_ωB97M-V_kJ_per_mol": -41.0, "note": "By ωB97M-V, with the thermal terms, it lies under a neighbouring minimum, and so is no barrier from that side.", "centre": "Ga2", "centre's_charge": 1.28, "centre's_neighbours": [{"atoms": "Ga2–P5", "group": "PH₃, which leaves", "length_ang": 3.043, "bond_order": 0.26, "charge": 0.15}, {"atoms": "Ga2–O1", "group": "OH", "length_ang": 1.859, "bond_order": 0.64, "charge": -0.9, "hydrogen_bonds_accepted": 1, "angle_from_the_leaving_atom": 85}, {"atoms": "Ga2–O3", "group": "OH", "length_ang": 1.844, "bond_order": 0.68, "charge": -0.94, "hydrogen_bonds_accepted": 0, "angle_from_the_leaving_atom": 80}, {"atoms": "Ga2–O4", "group": "OH", "length_ang": 1.859, "bond_order": 0.64, "charge": -0.9, "hydrogen_bonds_accepted": 1, "angle_from_the_leaving_atom": 86}, {"atoms": "Ga2–O6", "group": "OH₂", "length_ang": 2.032, "bond_order": 0.39, "charge": -0.71, "hydrogen_bonds_accepted": 0, "angle_from_the_leaving_atom": 179}]}, {"point": "the products' complex", "molecules": "GaH₅O₄ + H₃P + 2 H₂O", "free_energy_at_25_C_kJ_per_mol": {"ωB97M-V": -5.1, "PBE0-D3(BJ)": -4.4, "r²SCAN-D4": -12.8, "LC-ωPBE-D3(BJ)": -7.0, "CCSD(T)": -0.4, "ωB97M-V in C-PCM": -12.1}, "energy_without_thermal_terms_by_ωB97M-V_kJ_per_mol": -46.6, "centre": "Ga2", "centre's_charge": 1.38, "centre's_neighbours": [{"atoms": "Ga2–P5", "group": "PH₃, which leaves", "length_ang": 4.058, "bond_order": 0, "charge": 0.06}, {"atoms": "Ga2–O1", "group": "OH", "length_ang": 1.837, "bond_order": 0.7, "charge": -0.94, "hydrogen_bonds_accepted": 0}, {"atoms": "Ga2–O3", "group": "OH", "length_ang": 1.848, "bond_order": 0.65, "charge": -0.89, "hydrogen_bonds_accepted": 1}, {"atoms": "Ga2–O4", "group": "OH", "length_ang": 1.834, "bond_order": 0.7, "charge": -0.94, "hydrogen_bonds_accepted": 0}, {"atoms": "Ga2–O7", "group": "OH₂", "length_ang": 1.98, "bond_order": 0.41, "charge": -0.71, "hydrogen_bonds_accepted": 0}], "imaginary_modes_counted_as_real_per_cm": ["18i"]}], "barrier": {"at_25_C_kJ_per_mol": {"ωB97M-V": 70.5, "PBE0-D3(BJ)": 57.8, "r²SCAN-D4": 53.6, "LC-ωPBE-D3(BJ)": 56.0, "CCSD(T)": 76.2, "ωB97M-V in C-PCM": 73.0}, "range_over_the_methods_kJ_per_mol": 22.6, "that_range_as_percent_of_ωB97M-V's_barrier": 32, "by_ωB97M-V_it_runs": "from the reactants' complex to saddle 1", "its_parts_by_ωB97M-V_kJ_per_mol": {"energy_in_a_vacuum": 92.9, "the_continuum": -10.5, "zero_point_energy": -13.7, "thermal_enthalpy": -1.4, "minus_T_times_entropy": 3.2}, "the_same_rise_by_the_structures'_B3LYP-D4_kJ_per_mol": 59.3}, "rates": [{"celsius": 25, "barrier_by_ωB97M-V_kJ_per_mol": 70.5, "log10_of_the_rate_per_second_in_pure_water": {"ωB97M-V": 0.4, "PBE0-D3(BJ)": 2.7, "r²SCAN-D4": 3.4, "LC-ωPBE-D3(BJ)": 3.0, "CCSD(T)": -0.6, "ωB97M-V in C-PCM": 0.0}}, {"celsius": 80, "barrier_by_ωB97M-V_kJ_per_mol": 79.9, "log10_of_the_rate_per_second_in_pure_water": {"ωB97M-V": 1.0, "PBE0-D3(BJ)": 4.2, "r²SCAN-D4": 4.9, "LC-ωPBE-D3(BJ)": 3.2, "CCSD(T)": 0.1, "ωB97M-V in C-PCM": 2.0}}, {"celsius": 160, "barrier_by_ωB97M-V_kJ_per_mol": 95.1, "log10_of_the_rate_per_second_in_pure_water": {"ωB97M-V": 1.5, "PBE0-D3(BJ)": 4.3, "r²SCAN-D4": 5.1, "LC-ωPBE-D3(BJ)": 3.2, "CCSD(T)": 0.7, "ωB97M-V in C-PCM": 2.7}}], "net_reaction": {"about": "That bond's reaction with the neutral reagent, between separate molecules in the continuum with no explicit water, each at 1 mol/L but for water, which is pure. Against eight measured equilibria, ωB97M-V's net reactions are 28 kJ/mol (109%) too favourable for the four in which HF replaces a borate's OH, and 6 (47%) off on average for the rest.", "smiles": "O + [OH][Ga]([OH])(<-[OH2])[PH2] >> P + [OH][Ga]([OH])([OH])<-[OH2]", "free_energy_at_25_C_kJ_per_mol": {"ωB97M-V": -19.5, "PBE0-D3(BJ)": -9.1, "r²SCAN-D4": -17.5, "LC-ωPBE-D3(BJ)": -17.4, "CCSD(T)": -17.9, "ωB97M-V in C-PCM": -21.0}, "energy_without_thermal_terms_by_ωB97M-V_kJ_per_mol": -0.2}, "starts_in_the_search": 11707, "series": ["Ga(OH)₂(H₂O) bound to an element of group V, in which what changes is the group that leaves", "M(OH)₂(H₂O)–PH₂, in which what changes is the element M", "Ga(OH)₂(H₂O)–PH₂ with each etchant"], "structures_ang": {"the separate cluster": ["O -1.151 -0.376 1.801", "Ga -0.416 0.372 0.276", "O -0.012 2.095 0.812", "O 1.518 -0.405 0.326", "P -1.247 -0.120 -1.848", "H -1.547 -1.241 1.620", "H 0.282 2.644 0.070", "H 1.588 -1.322 0.006", "H 1.930 -0.399 1.209", "H -0.044 0.250 -2.509", "H -0.902 -1.498 -1.764"], "the reactants' complex": ["O -1.782 -0.857 0.170", "Ga -0.591 -0.010 1.328", "O -0.139 1.592 0.202", "O 0.787 0.853 -2.071", "P -1.300 0.678 3.443", "O -1.342 -0.808 -2.468", "O 0.948 -1.059 1.193", "O 2.597 -0.820 -0.900", "H -2.701 -0.613 0.353", "H 0.474 2.214 0.629", "H 0.052 0.247 -2.341", "H 1.507 0.243 -1.770", "H -2.117 1.725 2.935", "H -0.169 1.516 3.649", "H -1.105 -1.707 -2.740", "H -1.530 -0.870 -1.489", "H 1.468 -1.028 2.010", "H 0.258 1.353 -0.720", "H 2.001 -0.953 -0.109", "H 2.684 -1.695 -1.305"], "saddle 1": ["O -0.343 2.108 0.346", "Ga -1.401 0.747 -0.389", "O -2.989 1.481 -1.011", "O 2.107 -1.179 -0.077", "P -0.046 -0.456 -1.924", "O -1.665 -0.384 1.087", "O 0.262 -2.175 1.559", "O 2.192 1.342 0.773", "H -0.324 2.891 -0.225", "H -3.349 0.971 -1.752", "H 2.235 -0.249 0.283", "H 1.256 -0.947 -1.032", "H 0.260 0.348 -3.039", "H -0.783 -1.499 -2.517", "H 0.467 -2.134 2.505", "H -2.522 -0.834 1.042", "H -0.474 -1.510 1.416", "H 1.501 -1.618 0.595", "H 1.247 1.647 0.640", "H 2.367 1.450 1.720"], "intermediate 1": ["O -0.587 -0.946 -1.446", "Ga -0.428 0.162 0.047", "O -1.546 1.626 0.221", "O 0.631 -0.403 1.475", "P -2.631 -1.208 1.194", "O 1.129 1.206 -0.819", "O 2.802 1.153 1.303", "O 1.652 -0.520 -2.829", "H -0.887 -1.840 -1.226", "H -1.109 2.421 -0.119", "H 0.125 -0.560 2.286", "H 2.750 1.937 1.871", "H -3.043 -0.897 2.510", "H -3.888 -1.078 0.559", "H 1.867 1.322 -0.163", "H 1.499 0.708 -1.596", "H 2.052 0.566 1.591", "H -2.622 -2.616 1.322", "H 0.784 -0.834 -2.457", "H 1.452 -0.199 -3.721"], "saddle 2": ["O -0.547 -0.954 -1.416", "Ga -0.352 0.211 0.018", "O -1.553 1.601 0.177", "O 0.604 -0.375 1.501", "P -2.723 -1.267 1.223", "O 1.199 1.228 -0.813", "O 2.879 1.037 1.274", "O 1.627 -0.416 -2.889", "H -0.786 -1.852 -1.144", "H -1.139 2.432 -0.100", "H 0.063 -0.421 2.302", "H 2.903 1.823 1.841", "H -3.147 -0.976 2.543", "H -3.984 -1.089 0.603", "H 1.953 1.281 -0.164", "H 1.530 0.754 -1.625", "H 2.101 0.505 1.591", "H -2.796 -2.677 1.338", "H 0.785 -0.777 -2.500", "H 1.382 -0.068 -3.760"], "the products' complex": ["O 0.414 -2.525 1.313", "Ga 0.682 -1.371 -0.091", "O -0.843 -1.174 -1.115", "O 2.077 -1.587 -1.262", "P -1.803 0.517 2.503", "O -0.664 1.046 -2.620", "O 1.038 0.375 0.776", "O 1.161 2.228 -1.026", "H 1.207 -2.615 1.862", "H -1.645 -1.149 -0.572", "H 2.917 -1.732 -0.803", "H -0.762 0.198 -2.105", "H -2.728 -0.288 1.793", "H -1.980 -0.125 3.755", "H -0.364 0.778 -3.501", "H 1.118 1.137 0.100", "H -2.699 1.586 2.756", "H 0.307 0.614 1.393", "H 0.537 1.847 -1.703", "H 2.031 2.243 -1.453"]}, "run_times": ["search by a learned potential (OrbMol-v2) plus a model of solvation, 6 runs (9 to 20 atoms): 83 to 1,835 s each on 16 vCPUs (AMD EPYC, Intel Xeon).", "convergence of saddles, with the descents to their ends, by B3LYP-D4 in C-PCM water, in PySCF, 2 runs (20 atoms): 411 to 521 s each on 8 vCPUs (AMD EPYC).", "relaxation of the lowest candidates by B3LYP-D4 in C-PCM water, in PySCF, 4 runs (20 atoms): 195 to 275 s each on 8 vCPUs (AMD EPYC).", "vibrations by B3LYP-D4 in C-PCM water, in PySCF, 6 runs (20 atoms): 295 to 394 s each on 16 vCPUs (AMD EPYC, Intel Xeon).", "def2-TZVPD single points in PySCF, in four functionals in SMD water, and in ωB97M-V also in C-PCM and a vacuum, 11 runs (3 to 20 atoms): 18 to 512 s each on 4 vCPUs (AMD EPYC, Intel Xeon).", "relaxation of the lowest candidates by B3LYP-D4 in C-PCM water, in PySCF, 5 runs (3 to 11 atoms): 14 to 141 s each on 4 vCPUs (AMD EPYC).", "vibrations by B3LYP-D4 in C-PCM water, in PySCF, 5 runs (3 to 11 atoms): 7 to 197 s each on 4 vCPUs (AMD EPYC, Intel Xeon).", "search by a learned potential (OrbMol-v2) plus a model of solvation, 3 runs (3 to 10 atoms): 10 to 220 s each on 4 vCPUs (AMD EPYC)."]}